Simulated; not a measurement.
{"formula": "BaCeO3", "space_group": "Pnma", "property": "Bader charges", "method": {"name": "r²SCAN, with Bader's analysis of the density", "program": "our DFT code", "known_error": "In our tests on over 100 crystals, our DFT code's and VASP's mean charges of an element differed by 0.01 e in the median, and by about 0.3 e at most, in perchlorates, where our DFT code's match a calculation with all the electrons."}, "notes": ["A Bader charge is not an oxidation state: in a salt it's usually smaller, and in an alloy it also counts how the atoms share the space.", "Our own script averages the atoms' charges, and gives any maximum of the density on a bond between two like atoms of a non-metal or metalloid to those atoms.", "The remaining notes are on the crystal's structure and ground state.", "The gap in r²SCAN is typically 20 to 30% too narrow, by our tests."], "values": {"mean_charges_e": {"Ba": 1.57, "Ce": 2.32, "O": -1.3}, "mean_basin_volumes_Å3": {"Ba": 24.2, "Ce": 15.5, "O": 15.3}}, "structure": {"cell": {"a": 6.238, "b": 8.799, "c": 6.249}, "sites": [["Ba", "4c", 0.0228, 0.25, 0.4927], ["Ce", "4a", 0, 0, 0], ["O", "4c", 0.4827, 0.25, 0.5789], ["O", "8d", 0.2215, 0.5427, 0.7224]], "relaxed_in": "r²SCAN", "starting_structure": "a measured one from the Crystallography Open Database"}, "ground_state": {"method": "r²SCAN", "program": "our DFT code", "energy_above_hull_meV_per_atom": 0, "magnetic_order": "none"}, "run_times": {"this_property": ["Our DFT code, r²SCAN single point with Bader charges (20 atoms, 120 k-points): 60 s on 4 vCPUs (AMD EPYC)."]}}